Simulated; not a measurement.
{"fragment": "CH3I", "formula": "CH3I", "face": "D0₂₃-ZrAl₃(110)", "about": "Part of a network of reactions for the thermal atomic layer deposition of ZrAl3 on itself. The slab was cut from the crystal at rev-vdW-DF2's lattice (a = 4.007, c = 17.296 Å), and is 8.6 Å thick, with its lowest 57% of atoms held and Al outermost. In rev-vdW-DF2 it had the lowest surface energy of 26 endings of 5 low-index faces that aren't polar, each in its smallest cell, at chemical potentials midway between those of the film's equilibria with its two neighbouring solids. In rev-vdW-DF2's tests of this slab with Cl, CO and an adatom, a finer k-mesh than the energies' moved an energy of adsorption by up to 0.03 eV (1.9%), a wider cell (where the site was the same) by 0.01 eV (0.7%), and more held layers by 0.05 eV (3.6%), where the percentages are of those energies' mean size. The film is taken to be this form of the crystal, though it may grow in another, or be amorphous.", "method": "Plane-wave PAW DFT. rev-vdW-DF2 made the structures and vibrations, from starts that learned potentials proposed, and r²SCAN+rVV10, optB88-vdW and RPBE are single points on those structures. optB88-vdW is close kin to rev-vdW-DF2, so their agreement shows little, and RPBE has no dispersion, so it binds large fragments too weakly. A star marks what is adsorbed. Each fragment is alone in its cell on a clean face, where a film that grows is crowded and rough. Energies are electronic, with no zero-point energy unless they say so. The slab is Al66Zr18, with its lowest 48 atoms held, in a cell of 1.47 nm² by 27.5 Å, with a dipole correction. Its k-mesh is 2×2 shifted for structures and 3×3 shifted for energies, which are extrapolated from a Gaussian smearing of 0.2 eV. Each energy had a search for lower electronic states. rev-vdW-DF2's also tested for a magnet, and the other methods have spin only where it found one. Free molecules and solids were relaxed in rev-vdW-DF2 too, in cells and meshes of their own, and each method has one cutoff for them and the slab. Atoms count as bonded within 1.22 times the sum of their covalent radii plus 0.1 Å, and hollows of different stacking aren't told apart. Wavenumbers are with the slab held still, so by the reduced mass the stretch of a bond to one of its atoms is too low, by up to about half where that atom is much the lighter.", "search": "The learned potential PET-MAD relaxed 40 starts, which were made by docking it at random sites. It then tried 16 changes to the lowest. Another learned potential relaxed 96 more starts. DFT relaxed 5 of the proposed structures.", "known_errors": ["Against 9 binding energies of H, O and small molecules on Ru, Rh and Ir, derived from measurements, the mean absolute error was 0.33 eV (29% of the mean size) in rev-vdW-DF2, 0.49 (43%) in r²SCAN+rVV10, 0.33 (29%) in optB88-vdW and 0.29 (25%) in RPBE. In rev-vdW-DF2, all of them were too strong. RPBE's error is mostly that of NH₃ and two alkanes, which it binds too weakly or not at all. In rev-vdW-DF2, 7 differences between them of over 0.2 eV (0.61 on average) were 25% off, and 100% had the right sign. So rev-vdW-DF2 missed our pass mark (0.2 eV and 25%, with differences under 50% off and 85% right in sign). Trends between faces are barely tested. No measured case had a halogen, a precursor or a large ligand, or was on Mo or a compound.", "A random 75 early fragments were searched again, about three times as hard and from another seed. In rev-vdW-DF2 that found a state over 0.1 eV lower (3% of a mean formation energy) in 6 of them, by at most 0.8 eV. The larger ones among them had had about 50 to 65 starts on PET-MAD, where later ones have 112."], "adsorption_energy_eV": {"reaction": "CH3I(g) → CH3I*", "rev-vdW-DF2": -0.51, "r²SCAN+rVV10": -0.52, "optB88-vdW": -0.54, "RPBE": -0.06, "range": "0.48 eV, 118% of their mean size (0.03 eV without RPBE)", "signs": "agree"}, "formation_energy_eV": {"reaction": "CH4(g) + HI(g) → CH3I* + H2(g)", "rev-vdW-DF2": 0.15, "r²SCAN+rVV10": 0.22, "optB88-vdW": 0.09, "RPBE": 0.68, "range": "0.59 eV, 207% of their mean size (0.13 eV without RPBE)", "signs": "agree"}, "desorption": {"about": "Whole, by detailed balance with an ideal gas, assuming that every collision sticks with no barrier, on 15 sites a nm². It may react sooner. The adsorbate's atoms vibrate harmonically on a rigid slab, with imaginary modes and those under 50 cm⁻¹ raised to that, which understates the entropy of what is loosely bound.", "°C": [200, 300, 400], "rev-vdW-DF2_zero_point_change_on_adsorbing_eV": 0.01, "free_energy_of_adsorption_at_10_Pa_eV": {"rev-vdW-DF2": [0.58, 0.79, 1.0], "r²SCAN+rVV10": [0.57, 0.78, 0.99], "optB88-vdW": [0.55, 0.76, 0.97]}, "log10_rate_constant_per_s": {"rev-vdW-DF2": [10.0, 10.8, 11.3], "r²SCAN+rVV10": [9.9, 10.7, 11.2], "optB88-vdW": [9.7, 10.5, 11.0], "range": [0.3, 0.3, 0.3]}, "unbound_at_this_structure_or_too_weakly_bound_for_a_rate_in": ["RPBE"]}, "in_rev-vdW-DF2": {"bonded": "I to 1 Al", "bonds_to_the_slab_Å": {"I5–Al(s)": [2.95]}, "own_bonds_Å": {"C1–H2": 1.1, "C1–H3": 1.09, "C1–H4": 1.09, "C1–I5": 2.17}, "bader_charge_e": -0.05, "bader_charges_e": {"C1": -0.17, "H2": 0.06, "H3": 0.05, "H4": 0.05, "I5": -0.05}, "work_function_eV": {"clean": 4.21, "with_it": 3.81}, "largest_move_of_a_slab_atom_Å": 0.05, "wavenumbers_cm-1": "15 23 43 54 71 100 479 856 870 1215 1403 1404 2956 3075 3111", "poses_and_their_eV_above_it_on_the_structures_mesh": [["I to 1 Al", 0.0], ["I to 1 Al", 0.04]], "structure_Å": "C1 0.00 0.00 3.20; H2 0.53 -0.11 2.25; H3 0.19 0.97 3.67; H4 0.19 -0.83 3.88; I5 -2.11 -0.06 2.69; Al(s) -2.02 0.00 -0.26"}, "run_times": ["a search for a fragment's poses with the learned potential PET-MAD (89 atoms): 162 s on 16 vCPUs (AMD EPYC).", "relaxations with a learned potential, and not DFT (89 atoms): 13 s on one shared H100.", "rev-vdW-DF2 relaxation of a slab, 6 runs (84 to 89 atoms): 34 to 375 s each on 16 vCPUs (AMD EPYC, Intel Xeon).", "rev-vdW-DF2 single point on a slab, with a search for lower electronic states, 3 runs (84 to 89 atoms): 20 to 370 s each on 16 vCPUs (AMD EPYC, Intel Xeon).", "r²SCAN+rVV10 single point on a slab, with a search for lower electronic states, 2 runs (84 to 89 atoms): 112 to 156 s each on 16 vCPUs (AMD EPYC).", "optB88-vdW single point on a slab, with a search for lower electronic states, 2 runs (84 to 89 atoms): 71 to 137 s each on 16 vCPUs (AMD EPYC, Intel Xeon).", "RPBE single point on a slab, with a search for lower electronic states, 2 runs (84 to 89 atoms): 30 to 66 s each on 16 vCPUs (AMD EPYC, Intel Xeon).", "rev-vdW-DF2 force constants of an adsorbate by finite differences in the DFT code (89 atoms): 550 s on 16 vCPUs (Intel Xeon)."]}